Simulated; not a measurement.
{"formula": "Pd3GeAs", "space_group": "Pmc2_1", "property": "optical response and colour of a metal", "method": {"name": "r²SCAN", "program": "dft", "known_error": "In our tests on 21 metals, its reflectance near 633 nm missed the measured one by 4 percentage points in the median, but by 19 to 28 in copper, TiN and AuAl₂, and in an earlier test by 38 in VN."}, "notes": ["The spectrum is that of independent particles, without local fields or spin–orbit coupling. The free electrons' damping isn't calculated, but taken as 0.1 eV. The transitions between bands are smeared by 0.1 eV, and their lifetimes, which would smooth peaks and dips, are left out.", "A reflectance is a flat surface's at normal incidence, and the colour is that of its mirror reflection in daylight. They and ε are means over polarisations. The film is free-standing and has that mean ε, and the sunlight is AM1.5G. The sphere is far smaller than the wavelength, and a value for a range is a mean over photon energy. The dip is the lowest clear local minimum from 390 to 750 nm, and its place is only rough.", "The lowest plasmon is taken as the first energy at which ε₁ rises through zero with an ε₂ under 2, or under 5 if that zero is sharp. The strongest peak of energy loss can lie far higher. Over 8 eV ε₁ often grazes zero, so the plasmon can be many eV wide, and another zero could have counted. Its energy hasn't been tested against measurement."], "values": {"unscreened_plasma_energy_of_free_electrons_eV": 3.99, "least_unscreened_plasma_energy_over_polarisations_eV": 3.02, "polarisation_of_plasmon_and_onset": "along a", "lowest_plasmon_eV": 14.84, "interband_onset_eV": null, "reflectance_percent": {"450 nm": 52, "550 nm": 53, "633 nm": 57, "650 nm": 58}, "permittivity_at_633_nm": {"ε1": -4.2, "ε2": 17}, "dip_in_reflectance": {"wavelength_nm": 450, "reflectance_percent": 52}, "interband_ε2": {"0.5 eV": 68, "0.75 eV": 58, "1 eV": 39, "1.25 eV": 34, "1.5 eV": 23, "2 eV": 17, "3 eV": 14, "5 eV": 6.5}, "plasmonic_quality_−ε1/ε2_at_633_nm": 0.24, "colour_CIELAB": {"L*": 78, "a*": 2, "b*": 1, "C*": 2}, "sunlight_absorbed_by_an_opaque_piece_percent": 38, "daylight_through_a_10_nm_film_percent": 26, "width_of_hyperbolic_range_eV": 0.0, "absorption_of_a_small_sphere_in_water_um2_per_um3": {"400 to 700 nm": 17, "700 to 1350 nm": 5.0}, "mean_interband_ε2_from_800_to_2500_nm": 43}, "structure": {"cell": {"a": 3.939, "b": 7.351, "c": 6.11}, "sites": [["Pd", "2a", 0, 0.0832, 0], ["Pd", "2a", 0, 0.3071, 0.39], ["Pd", "2b", 0.5, 0.1854, 0.6816], ["Ge", "2b", 0.5, 0.1446, 0.256], ["As", "2a", 0, 0.3724, 0.7858]], "relaxed_in": "r²SCAN", "starting_structure": "a calculated one from the Alexandria database"}, "ground_state": {"method": "r²SCAN", "program": "dft", "energy_above_hull_meV_per_atom": 106, "magnetic_order": "none"}, "notes_on_the_results": {"notes": ["The free electrons' plasma energy is 3.99 eV (4.6 along a, 3.0 along b and 4.2 along c). The plasmon is given for light polarised along a, where the crystal conducts best. That polarisation's ε₁ first rises through zero at 4.67 eV, but with an ε₂ of 4.9 that is too damped to count as a plasmon. With such a loss a zero counts only if its width is under a fifth of its energy, and this one's width is 1.87 eV. The lowest zero that is sharp, or has little loss, is the plasmon at 14.84 eV.", "Up to 8 eV, the mean ε₂ of the transitions between bands has a local peak of 6.7 at 5.1 eV. For light polarised along a, the ε₂ of the transitions between bands is already over 1 at 0.3 eV, the lowest energy that is looked at, so no onset is given. A clear window, in which it stays under 1 just above the plasmon, is looked for only where the plasmon lies under 5 eV.", "Between 0.5 and 5 eV, a small sphere of it in water absorbs with its most prominent peak at 4.33 eV, where its cross-section for each volume is 70 μm² per μm³ and ε is −1.6 + 5.3i for the polarisation that absorbs most. The sphere's plasmon needs ε₁ near −3.5 and a small ε₂.", "From 5.06 eV to 5.77 eV, ε₁ is negative for one polarisation and positive for another, and that is the widest of several such stretches. But to count as hyperbolic it has to be larger in size than ε₂ in both, and no such range is 0.05 eV wide. Within that stretch it comes nearest at 5.36 eV, where ε is 0.62 + 5.9i along a, −1.0 + 6.5i along b and −0.52 + 7.0i along c."]}, "run_times": {"this_property": ["r²SCAN single point with independent-particle optics (10 atoms, 320 k-points, 160-point k-mesh for the optics, 168 bands, k·p interpolation between the k-points): 3.4 min on 4 vCPUs (Intel Xeon)."]}}